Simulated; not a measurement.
{"step": "SiH2Cl2* → SiHCl2* + H*", "covered_by": "F*, 20 in the cell, or 14.8 a nm²", "face": "Mo₃Si(110)", "about": "Part of a network of reactions for the thermal atomic layer deposition of Mo3Si on itself. The slab was cut from the crystal at rev-vdW-DF2's lattice (a = 4.891 Å), and is 6.7 Å thick, with its lowest 44% of atoms held and Si outermost. In rev-vdW-DF2 it had the lowest surface energy of 15 endings of 5 low-index faces that aren't polar, each in its smallest cell, at chemical potentials midway between those of the film's equilibria with its two neighbouring solids. In rev-vdW-DF2's tests of this slab with Cl, CO and an adatom, a finer k-mesh than the energies' moved an energy of adsorption by up to 0.008 eV (0.5%), a wider cell (where the site was the same) by 0.005 eV (0.3%), and more held layers by 0.05 eV (3.1%), where the percentages are of those energies' mean size.", "method": "Plane-wave PAW DFT in our DFT code. rev-vdW-DF2 made the structures and vibrations, from starts that learned potentials proposed, and r²SCAN+rVV10, optB88-vdW and RPBE are single points on those structures. optB88-vdW is close kin to rev-vdW-DF2, so their agreement shows little. RPBE has no dispersion, so it binds large fragments too weakly, to the slab and to each other. A star marks what is adsorbed. Energies are electronic, with no zero-point energy unless they say so. PET-MAD ran with D3 dispersion. The slab is Mo48Si24, with its lowest 32 atoms held, in a cell of 1.35 nm² by 25 Å, with a dipole correction. Its k-mesh is 2×2 shifted for structures and 3×3 shifted for energies, which are extrapolated from a Gaussian smearing of 0.2 eV. Each energy had a search for lower electronic states. rev-vdW-DF2's also tested for a magnet, and the other methods have spin only where it found one. In a bond or a structure the slab's atoms are marked (s) and the layer's (l), and z is from the slab's highest atom under the layer alone. Atoms count as bonded within 1.22 times the sum of their covalent radii plus 0.1 Å, and hollows of different stacking aren't told apart. Wavenumbers are with the slab held still, so by the reduced mass the stretch of a bond to one of its atoms is too low, by up to about half where that atom is much the lighter. The layer is held still too, so the stretch of a heavy atom's bond to one of its light atoms can be several times too low. The layer's copies are spectators, and whatever the equation names is added to them. Every structure has that same count, which stay whole on the slab but are arranged anew, and its energy is taken against the layer alone, as its own search arranged it, which needn't be the lowest way. What is added can squeeze the spectators into the rest of a small cell, which can cost more than on a wide face at this coverage. Only a metal atom that is added, bare or in a complex, may bond to spectators, and not if one of its ligands is their like. Any other bond to one counts as another species, and so as another step. Whether such a layer would form, or last at a process's temperature, isn't tested here. Each reactant and product is at its lowest found, in a cell of its own with the whole layer. But SiH2Cl2* was sought by landing the free molecule, so a lower form may lie behind a barrier. A path may pass through such a form, and the values still count from the given one.", "the_layer_alone_in_rev-vdW-DF2": {"copies_by_their_bonds": {"F to 1 Mo and 1 Si": 13, "F to 1 Si": 7}, "it_rebuilds_the_face": "It moves atoms of the slab by up to about 1.2 Å."}, "search": "The learned potential PET-MAD began 18 scans and 40 guesses with the bonds half made, tried tops in 112 further arrangements of the spectators, and refined the lowest. DFT tried 2 of its lowest paths, and a lower one may exist. Moves between sites, of the spectators too, are taken to be faster than the step.", "known_errors": ["Against 15 barriers of small molecules on Ru, Rh, Ir and NiAl, derived from measurements (three are those of functionals that match molecular beams, one of them RPBE), the mean absolute error was 0.41 eV (46% of the mean size) in rev-vdW-DF2, 0.50 (55%) in r²SCAN+rVV10, 0.35 (39%) in optB88-vdW and 0.16 (18%) in RPBE. On average rev-vdW-DF2 put the 7 from the gas 0.56 eV (77%) too low, the 5 splittings on the surface 0.29 eV (31%) too low and the 3 recombinations 0.28 eV (22%) too high. In rev-vdW-DF2, 29 differences between them of over 0.2 eV (0.87 on average) were 58% off, and 86% had the right sign. So rev-vdW-DF2 missed our pass mark (0.2 eV and 25%, with differences under 50% off and 85% right in sign). RPBE met it. Trends between faces are barely tested. No measured case had a halogen, a precursor or a large ligand, or was on Mo or a silicide.", "That check is of clean faces. Among spectators only two values were checked, water's binding among O on Ru and CO's barrier to burning among O on Rh (with 0.44 of a layer, against the measured 0.5), and the mean absolute error was 0.18 eV (20% of the mean size) in rev-vdW-DF2, 0.33 (37%) in r²SCAN+rVV10, 0.18 (21%) in optB88-vdW and 0.27 (30%) in RPBE. These are too few for a pass.", "A lower arrangement may exist. A fragment that is no step's reactant has seldom had such a start.", "Of 161 random states and tops on covered faces, a search twice as long from another seed found one lower by over 0.1 eV for 29 (18%), by 1.12 eV at most, and only a higher one for 25. It found one for 1 of the 2 that had none.", "In 14 random cases with no spin in the narrower cells, VASP's r²SCAN+rVV10 gave the saddles' heights over their two ends within 0.008 eV of this program's on average (1.0% of their mean size), and 0.04 eV at worst."], "outcome": "The top is a saddle that was converged on DFT's forces, with a negative curvature along its mode. DFT relaxations from its two sides gave the structures before and after it. Those could stop at 0.05 eV/Å, so either may be a shelf and no true minimum.", "top_above_the_reactants_eV": {"covered": {"r²SCAN+rVV10": 1.34, "optB88-vdW": 1.59, "RPBE": 2.41}, "clean": {"rev-vdW-DF2": 0.15, "r²SCAN+rVV10": 0.19, "optB88-vdW": 0.15, "RPBE": 0.14}}, "top_above_the_free_molecule_eV": {"covered": {"r²SCAN+rVV10": 1.0, "optB88-vdW": 1.13, "RPBE": 2.53, "signs": "agree"}, "clean": {"rev-vdW-DF2": -1.41, "r²SCAN+rVV10": -1.48, "optB88-vdW": -1.29, "RPBE": -0.62}}, "top_above_the_products_eV": {"covered": {"r²SCAN+rVV10": 1.75, "optB88-vdW": 1.64, "RPBE": 1.33}, "clean": {"rev-vdW-DF2": -0.06, "r²SCAN+rVV10": -0.09, "optB88-vdW": -0.07, "RPBE": -0.09}}, "reaction_energy_eV": {"covered": {"rev-vdW-DF2": -0.12, "r²SCAN+rVV10": -0.41, "optB88-vdW": -0.05, "RPBE": 1.08, "range": "1.49 eV, 359% of their mean size (0.36 eV without RPBE)", "signs": "differ, but only by RPBE's"}, "clean": {"rev-vdW-DF2": 0.22, "r²SCAN+rVV10": 0.29, "optB88-vdW": 0.22, "RPBE": 0.24}}, "rise_of_the_top_from_the_clean_face_eV": {"r²SCAN+rVV10": 2.47, "optB88-vdW": 2.41, "RPBE": 3.15, "signs": "agree"}, "rates": {"about": "By transition-state theory, at kT/h over the highest in free energy of the top and the two sides, with no tunnelling, diffusion or count of equivalent paths. Where two fragments meet, a constant is per site, and is to be multiplied by both coverages. The adsorbate's atoms vibrate harmonically on a rigid slab, with imaginary modes and those under 50 cm⁻¹ raised to that, which understates the entropy of what is loosely bound. They leave out the layer's own vibrations and the entropy of its arrangements.", "°C": [200, 300, 400], "forward": {"rev-vdW-DF2_zero_point_change_to_the_top_eV": -0.04, "rev-vdW-DF2_prefactor_over_the_top_at_300_°C_per_s": "3.6e+11", "log10_rate_constant_per_s": {"rev-vdW-DF2": [-3.6, -1.0, 0.9], "r²SCAN+rVV10": [-2.3, 0.1, 1.8], "optB88-vdW": [-5.0, -2.1, 0.0], "RPBE": [-13.7, -9.3, -6.2], "range": [11.4, 9.4, 8.0], "range_without_RPBE": [2.7, 2.2, 1.8]}}, "backward": {"rev-vdW-DF2_zero_point_change_to_the_top_eV": 0.0, "rev-vdW-DF2_prefactor_over_the_top_at_300_°C_per_s": "1.6e+13", "log10_rate_constant_per_s": {"rev-vdW-DF2": [-3.7, -0.7, 1.4], "r²SCAN+rVV10": [-5.5, -2.2, 0.1], "optB88-vdW": [-4.3, -1.2, 0.9], "RPBE": [-0.9, 1.6, 3.3], "range": [4.6, 3.8, 3.2], "range_without_RPBE": [1.8, 1.5, 1.3]}}, "from_the_gas": {"about": "Of an ideal gas that is trapped at every collision, and then either leaves or takes this step, on 15 sites a nm². It assumes a free way to where the path begins, which may be a ready hole in the layer, so the real chance may be orders of magnitude lower.", "collisions_per_site_and_s_at_10_Pa": [8000.0, 7300.0, 6700.0], "log10_chance_per_collision_if_the_way_in_is_free": {"rev-vdW-DF2": [-16.5, -14.3, -12.6], "r²SCAN+rVV10": [-14.9, -12.9, -11.5], "optB88-vdW": [-16.3, -14.1, -12.5], "RPBE": [-31.2, -26.4, -23.0], "range": [16.3, 13.5, 11.5], "range_without_RPBE": [1.6, 1.4, 1.1]}}}, "in_rev-vdW-DF2": {"apart": {"SiH2Cl2*": "it lies clear of the slab", "SiHCl2*": "Si to 1 Si; Cl to 1 Mo", "H*": "H to 2 Mo"}, "along_the_path": {"before": {"eV_against_the_top_on_the_structures_mesh": -1.43, "parting_Si2–H3_Å": 1.48, "bonded": "it lies clear of the slab"}, "top": {"eV_against_the_top_on_the_structures_mesh": 0.0, "parting_Si2–H3_Å": 2.72, "bonded": "Si to 1 Mo; H to 1 Mo and 1 Si"}, "after": {"eV_against_the_top_on_the_structures_mesh": -0.51, "parting_Si2–H3_Å": 3.52, "bonded": "Si to 1 Mo; H to 2 Mo and 1 Si"}}, "at_the_top": {"bonds_to_the_slab_Å": {"Si2–Mo(s)": [2.96], "H3–Si(s)": [1.66], "H3–Mo(s)": [1.81]}, "own_bonds_Å": {"Cl1–Si2": 2.05, "Si2–H4": 1.48, "Si2–Cl5": 2.04}, "bader_charge_e": -0.31, "bader_charges_e": {"Cl1": -0.68, "Si2": 2.1, "H3": -0.5, "H4": -0.55, "Cl5": -0.68}, "work_function_eV": {"the_layer_alone": 6.33, "with_it": 6.07}, "wavenumbers_cm-1": "366i 70 86 90 98 113 129 199 481 573 632 778 1268 1598 2232", "to_the_nearest_spectators_Å": ["H4–F(l) 2.15", "H3–F(l) 2.18", "H3–F(l) 2.21"], "structure_Å": "Cl1 0.00 0.00 2.65; Si2 1.64 -0.62 1.60; H3 3.59 -1.63 -0.01; H4 2.64 0.47 1.66; Cl5 2.47 -2.23 2.55; Mo(s) 1.80 0.13 -1.25; Mo(s) 2.76 -2.53 -1.34; Si(s) 4.42 -0.33 -0.61; F(l) 3.62 2.34 1.26; F(l) 3.59 -3.80 0.26; F(l) 4.80 -0.05 0.95"}}, "notes": ["SiH2Cl2* is bound differently on the clean face (Si to 2 Mo and 2 Si; H to 1 Mo (×2)), so the two faces' values are of unlike states.", "The two faces' tops are bound in unlike ways, so their difference includes a change of path.", "Where a top lies below the reactants or the products, the barrier is only the rise to the higher of those.", "In RPBE the reactant lies above the free molecule at this structure, so barriers and rates from that state mean little there."], "doubts": ["Some of these results are doubtful; see the notes after them."], "notes_on_the_results": {"doubts": ["SiH2Cl2*, with the layer, moves an atom of the slab by about 1.17 Å, so it doesn't simply lie on the face as that was cut.", "On PET-MAD 25 of 112 starts of SiH2Cl2* broke up, so it may split where it reaches the slab, as most of those starts put it in a ready hole in the layer. Its state is only the lowest that stayed whole.", "In rev-vdW-DF2 2 of 3 starts of SiH2Cl2* on the clean face didn't stay as they were. The lowest of those became SiHCl2* + H*, 0.31 eV above the given state, which may be short-lived.", "SiHCl2*, with the layer, moves an atom of the slab by about 1.19 Å, so it doesn't simply lie on the face as that was cut.", "H*, with the layer, moves an atom of the slab by about 1.16 Å, so it doesn't simply lie on the face as that was cut.", "The top is taken against the reactant's rearranged layer too."]}, "run_times": ["a search for a fragment's layers with the learned potential PET-MAD (104 atoms): 5,550 s on 16 vCPUs (AMD EPYC).", "anneals by molecular dynamics, and relaxations with a learned potential, and not DFT (92 atoms): 136 s on one shared H100.", "relaxations with a learned potential, and not DFT (92 atoms): 2 s on one shared H100.", "rev-vdW-DF2 relaxation of a slab in our DFT code, 5 runs (92 atoms): 102 to 166 s each on 16 vCPUs (AMD EPYC, Intel Xeon).", "rev-vdW-DF2 single point on a slab in our DFT code, with a search for lower electronic states, 6 runs (92 to 97 atoms): 25 to 1,001 s each on 16 vCPUs (AMD EPYC, Intel Xeon).", "a search for a fragment's poses with the learned potential PET-MAD (77 atoms): 263 s on 16 vCPUs (AMD EPYC).", "a search for a step's saddles with the learned potential PET-MAD, 2 runs (77 to 97 atoms): 281 to 2,743 s each on 16 vCPUs (AMD EPYC, Intel Xeon).", "a search for a fragment's poses among spectators with the learned potential PET-MAD (97 atoms): 1,131 s on 16 vCPUs (AMD EPYC).", "rev-vdW-DF2 search for a saddle and its ends in our DFT code, with the learned potential PET-MAD choosing the steps (97 atoms): 3,619 s on 16 vCPUs (AMD EPYC).", "r²SCAN+rVV10 single point on a slab in our DFT code, with a search for lower electronic states, 3 runs (92 to 97 atoms): 194 to 578 s each on 16 vCPUs (AMD EPYC, Intel Xeon).", "optB88-vdW single point on a slab in our DFT code, with a search for lower electronic states, 3 runs (92 to 97 atoms): 90 to 208 s each on 16 vCPUs (Intel Xeon).", "RPBE single point on a slab in our DFT code, with a search for lower electronic states, 3 runs (92 to 97 atoms): 39 to 160 s each on 16 vCPUs (AMD EPYC, Intel Xeon).", "rev-vdW-DF2 force constants of an adsorbate by finite differences in our DFT code (97 atoms): 947 s on 16 vCPUs (Intel Xeon)."]}